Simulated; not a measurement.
{"formula": "Co2OF3", "space_group": "Cmcm", "property": "relaxed structure and formation energy", "method": {"name": "r²SCAN+U (U = 2.3 eV on Co)", "program": "dft", "known_error": "On oxides and halides with a U in our tests, it missed measured formation enthalpies by 0.03 eV per atom and volumes by 1% on average. Its competing phases and elements may have used any of our builds. Put on one zero, their energies agreed within 0.13 meV per atom in nine of ten, but about one magnetic run in fifty ended in another state."}, "notes": ["A learned potential took the relaxation's first steps, and DFT finished it. No distortion of lower symmetry was looked for, except any that an order of spins or orbitals brings, so the crystal may be unstable against one.", "The hull is built from a list of measured and predicted phases of these elements, in the same method. Most of those were relaxed by a learned potential and then loosely by DFT, which in a few left the potential's cell as it was.", "The energies of the metals with a U, and of O₂, F₂ and Cl₂, each have a shift that is fitted to measured formation enthalpies.", "In our tests on fluorides of Cr and Co, the method favoured the metal's higher valence by about 0.2 eV per metal atom, which bears on the energy above the hull.", "A label such as Co1 counts that element's sites, in the structure's order.", "The formation energy is relative to Co's fitted energy, O₂'s fitted energy and F₂'s fitted energy.", "In our tests on five chlorides and bromides, the gap in r²SCAN with a U was up to 1.5 eV too narrow. We have tested no fluoride, whose gap may be several eV too narrow.", "r²SCAN+U can choose the wrong magnetic order, or give one to a crystal that really has none."], "caution": "Some of these results are doubtful; see the notes after them.", "structure": {"cell": {"a": 6.737, "b": 6.333, "c": 12.459}, "sites": [["Co", "4a", 0, 0, 0], ["Co", "4c", 0, -0.0007, 0.25], ["Co", "8f", 0, 0.4639, 0.1247], ["O", "8f", 0, 0.1899, 0.1241], ["F", "8e", 0.3061, 0, 0], ["F", "8f", 0, 0.2229, 0.6265], ["F", "8g", 0.1936, 0.4915, 0.25]], "relaxed_in": "r²SCAN+U (U = 2.3 eV on Co)", "before_relaxation": {"source": "a calculated one from the Materials Project", "space_group": "Cmcm", "cell": {"a": 6.832, "b": 6.439, "c": 12.687}, "sites": [["Co", "4a", 0, 0, 0], ["Co", "4c", 0, 0.0202, 0.25], ["Co", "8f", 0, 0.475, 0.1245], ["O", "8f", 0, 0.1985, 0.1224], ["F", "8e", 0.305, 0, 0], ["F", "8f", 0, 0.2127, 0.6259], ["F", "8g", 0.1951, 0.4951, 0.25]]}}, "values": {"formation_energy_eV_per_atom": -1.965, "energy_above_hull_meV_per_atom": 62, "band_gap_eV": 1.21, "gap_is_direct": false, "least_direct_gap_eV": 1.36, "density_g_per_cm3": 4.77, "volume_Å3_per_atom": 11.08, "magnetic_order": "ferrimagnetic", "kind_of_order_is_decided_in_this_method": false, "net_moment_μB_per_formula_unit": 1.0, "dimensions_of_bonding": 3, "is_polar": false, "nearest_neighbours_Å": {"Co–O": 1.74, "Co–F": 1.98}, "neighbours": {"Co1": "2 O at 1.96 Å and 4 F (2 at 2.06 and 2 at 2.12 Å) [CoO₂F₄ octahedron, angles 80 to 100°]", "Co2": "2 O at 1.98 Å and 4 F (2 at 2.07 and 2 at 2.09 Å) [CoO₂F₄ octahedron, angles 80 to 105°]", "Co3": "1 O at 1.74 Å and 5 F (1 at 1.98 and 4 at 2.04 Å) [CoOF₅ octahedron, uneven bonds, angles 79 to 99°]", "O": "3 Co (1 at 1.74, 1 at 1.96 and 1 at 1.98 Å)", "F1, F2 and F3": "3 Co at 1.98 to 2.12 Å"}, "shortest_distances_of_other_pairs_Å": {"Co–Co": 3.11}, "lowest_mixture_of_other_formulas": [{"formula": "CoF2", "space_group": "P4_2/mnm", "share_of_atoms": 0.75, "formation_energy_eV_per_atom": -2.363, "structure_is_from": "the Materials Project"}, {"formula": "Co3O4", "space_group": "Fd-3m", "share_of_atoms": 0.194, "formation_energy_eV_per_atom": -1.309, "structure_is_from": "the Materials Project"}, {"formula": "O2", "share_of_atoms": 0.056}], "energy_above_that_mixture_meV_per_atom": 62}, "notes_on_the_results": {"notes": ["Through their 2 O and 4 F, Co1 and Co2 each share edges with 2 Co, and corners with 8 Co (Co–O/F–Co 127 to 133°). Through its 1 O and 5 F, Co3 shares edges with 2 Co, and corners with 8 Co (Co–O/F–Co 127 to 133°).", "Another structure of this formula, one from the Materials Project in space group Imma, lies 2 meV per atom below the crystal, which counts as a tie, and has nearly the same volume.", "Occupations of the d shells' natural orbitals, out of 1 for each spin, with U = 2.3 eV on Co: Co1, majority 1.00, 0.99 × 3, 0.95 and minority 1.00 × 2, 0.15, 0.07, 0.04; Co2, majority 1.00, 0.99 × 2, 0.98, 0.96 and minority 1.00 × 2, 0.12, 0.10, 0.03; Co3, majority 1.00 × 4, 0.99 and minority 1.00, 0.30, 0.28, 0.26, 0.11.", "The electrons with a U may settle in several states, and this is the lowest that a search found in this cell. The orbitals with a U have less symmetry than the starting structure, and the atoms were free to follow.", "The band gap runs from the top of the valence bands at Γ in the majority spin to the bottom of the conduction bands at a point near k = (0, 0.64, 0) in the other. The least direct gap within one spin lies at a point near k = (0, 0.52, 0). Here k is in the reciprocal axes of the conventional cell."]}, "run_times": {"relaxation_and_ground_state": ["The learned potential PET-OMat, first guess at the structure, which DFT may not use (24 atoms): 8 s on 4 vCPUs (AMD EPYC).", "r²SCAN+U single point, 13 runs (24 atoms): from 38 s (18 k-points, spin-polarised, light settings) to 2.2 min (32 k-points, spin-polarised) on 4 vCPUs (Intel Xeon), summing to 16 min.", "r²SCAN+U single point, 45 runs (spin-polarised): from 11 s to 2.1 min (both of those: 24 atoms, 50 k-points, light settings) on 16 vCPUs, summing to 32 min.", "r²SCAN+U search for the lowest filling of the orbitals, 3 runs (24 atoms, 16 k-points, spin-polarised, light settings): 2.9 to 21 min each on 4 vCPUs (Intel Xeon), summing to 42 min.", "r²SCAN+U relaxation, 9 runs (spin-polarised): from 22 s (24 atoms, 144 k-points, 2 steps) to 2.9 min (24 atoms, 32 k-points, 10 steps) on 16 vCPUs, summing to 13 min.", "r²SCAN+U single point with band energies, 2 runs (24 atoms, 144 k-points, spin-polarised): 20 s (bands at 30 k-points) and 77 s (bands at 69 k-points) on 16 vCPUs.", "Together these used 16 vCPU-hours."]}}